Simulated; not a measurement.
{"formula": "ScCr2Te4", "space_group": "C2/m", "property": "orbital make-up of the electronic states", "method": {"name": "r²SCAN+rVV10, with Löwdin's projections of the states", "program": "our DFT code", "known_error": "In our tests on 61 crystals, our DFT code and VASP agreed within 0.05 eV on a centre and 1 point on a share nine times in ten, but another choice of orbitals often changes a share by 10 to 60% of itself, and typically moves a centre by 0.1 eV, or by 0.3 for an early metal's d and 0.7 for a metal's p."}, "notes": ["Our DFT code projects the states on free atoms' orbitals, made orthogonal by Löwdin's method, and our own script averages over energy, so counts and shares are approximate.", "A shell's centre is the mean energy of the middle 80% of its filled states, over all its element's atoms, and its marks are the means around their 10% and 90% points. Its count includes its share of the bonds, so a formally empty shell has one too.", "Energies are from the Fermi level, and states are counted down to −17 eV. A shell may have gaps between its marks, so its centre is a mean and needn't be a level. Weight in a distant band can pull a mark far out, and the centre too.", "Densities of states are of both spins, and are converged to about 5%, except beside narrow peaks and in dips. Those at the Fermi level are averaged over about 0.1 eV, so beside a steep edge they take in its tail.", "The rest of the states lies in shells that aren't named, such as most elements' outer s, or in no orbital, as between the atoms. Most metals' empty p shells aren't projected on, so their neighbours' counts and shares take in part of that weight.", "The d shell of Sc is wide enough to take in part of the neighbours' states, so its weight in the filled states and at the Fermi level can be too high.", "These states are calculated without spin–orbit coupling, which would split Te 5p.", "The remaining notes are on the crystal's structure and ground state.", "r²SCAN+rVV10 can give a metal moments that are too large, or that the real one lacks, and can choose the wrong order.", "r²SCAN puts the magnetic metals Cr, Fe and Co too low in energy beside many of their compounds, so this crystal's energy above the hull may be too high."], "values": {"filled_shells": {"Sc 3d": {"electrons_per_atom": 1.8, "centre_eV": -2.85, "lower_mark_eV": null, "upper_mark_eV": -0.5}, "Cr 3d": {"electrons_per_atom": 4.9, "centre_eV": -2.44, "lower_mark_eV": -4.2, "upper_mark_eV": -1.2}, "Te 5s": {"electrons_per_atom": 1.8, "centre_eV": -11.67, "lower_mark_eV": -12.4, "upper_mark_eV": -9.7}, "Te 5p": {"electrons_per_atom": 4.6, "centre_eV": -3.3, "lower_mark_eV": -5.1, "upper_mark_eV": -1.5}}, "states_at_the_fermi_level_per_eV_per_atom": 0.36, "mean_states_per_eV_per_atom_in_ranges_from_the_fermi_level": {"−1.5 to 0 eV": 0.33, "−0.3 to 0 eV": 0.36, "0 to 0.3 eV": 0.4, "0 to 1.5 eV": 0.62}, "shares_at_the_fermi_level_percent": {"Cr 3d": 41, "Sc 3d": 25, "Te 5p": 25, "Te 5s": 3, "the rest": 6}, "states_at_the_fermi_level_per_eV_per_atom_of_its_element": {"Sc 3d": 0.63, "Cr 3d": 0.52, "Te 5s": 0.021, "Te 5p": 0.16}}, "structure": {"cell": {"a": 14.729, "b": 4.002, "c": 7.076, "beta": 118.27}, "sites": [["Sc", "2a", 0, 0, 0], ["Cr", "4i", 0.2568, 0, 0.275], ["Te", "4i", 0.1276, 0, 0.4601], ["Te", "4i", 0.3644, 0, 0.0311]], "relaxed_in": "r²SCAN+rVV10", "starting_structure": "a calculated one from the Alexandria database"}, "ground_state": {"method": "r²SCAN+rVV10", "program": "our DFT code", "energy_above_hull_meV_per_atom": 31, "magnetic_order": "ferromagnetic"}, "notes_on_the_results": {"notes": ["Part of Sc 3d lies far down, among the s bands, which pull its lower mark down to −7.5 eV, so that isn't given as a value.", "Within 1.5 eV of the Fermi level the density of states, per eV and atom and averaged over about 0.1 eV, is highest (0.99) at +1.40 eV. Within 1.5 eV of the Fermi level it is lowest (0.075) at −0.55 eV."]}, "run_times": {"this_property": ["Our DFT code, r²SCAN+rVV10 single point with density of states (7 atoms, 486 k-points, 3,179-point k-mesh for the density of states, spin-polarised): 1.9 min on 16 vCPUs (AMD EPYC)."]}}